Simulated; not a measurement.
{"formula": "Pt9CuGa2", "space_group": "P4/mmm", "property": "optical response and colour of a metal", "method": {"name": "r²SCAN", "program": "dft", "known_error": "In our tests on 21 metals, its reflectance near 633 nm missed the measured one by 4 percentage points in the median, but by 19 to 28 in copper, TiN and AuAl₂, and in an earlier test by 38 in VN."}, "notes": ["The spectrum is that of independent particles, without local fields or spin–orbit coupling. The free electrons' damping isn't calculated, but taken as 0.1 eV. The transitions between bands are smeared by 0.1 eV, and their lifetimes, which would smooth peaks and dips, are left out.", "A reflectance is a flat surface's at normal incidence, and the colour is that of its mirror reflection in daylight. They and ε are means over polarisations. The film is free-standing and has that mean ε, and the sunlight is AM1.5G. The sphere is far smaller than the wavelength, and a value for a range is a mean over photon energy. The dip is the lowest clear local minimum from 390 to 750 nm, and its place is only rough.", "The lowest plasmon is taken as the first energy at which ε₁ rises through zero with an ε₂ under 2, or under 5 if that zero is sharp. The strongest peak of energy loss can lie far higher. Over 8 eV ε₁ often grazes zero, so the plasmon can be many eV wide, and another zero could have counted. Its energy hasn't been tested against measurement."], "values": {"unscreened_plasma_energy_of_free_electrons_eV": 4.86, "least_unscreened_plasma_energy_over_polarisations_eV": 4.29, "polarisation_of_plasmon_and_onset": "across c", "lowest_plasmon_eV": 21.44, "interband_onset_eV": null, "reflectance_percent": {"450 nm": 62, "550 nm": 65, "633 nm": 62, "650 nm": 61}, "permittivity_at_633_nm": {"ε1": 0.61, "ε2": 36}, "dip_in_reflectance": {"wavelength_nm": 740, "reflectance_percent": 57}, "interband_ε2": {"0.5 eV": 61, "0.75 eV": 51, "1 eV": 43, "1.25 eV": 28, "1.5 eV": 25, "2 eV": 36, "3 eV": 14, "5 eV": 5.8}, "colour_CIELAB": {"L*": 84, "a*": -3, "b*": 2, "C*": 4}, "sunlight_absorbed_by_an_opaque_piece_percent": 35, "daylight_through_a_10_nm_film_percent": 13, "width_of_hyperbolic_range_eV": 0.0, "absorption_of_a_small_sphere_in_water_um2_per_um3": {"400 to 700 nm": 12, "700 to 1350 nm": 4.6}, "mean_interband_ε2_from_800_to_2500_nm": 40}, "structure": {"cell": {"a": 3.892, "c": 11.699}, "sites": [["Pt", "1a", 0, 0, 0], ["Pt", "2e", 0, 0.5, 0.5], ["Pt", "2g", 0, 0, 0.3331], ["Pt", "4i", 0, 0.5, 0.1651], ["Cu", "1c", 0.5, 0.5, 0], ["Ga", "2h", 0.5, 0.5, 0.3297]], "relaxed_in": "r²SCAN", "starting_structure": "a calculated one from the Alexandria database"}, "ground_state": {"method": "r²SCAN", "program": "dft", "energy_above_hull_meV_per_atom": 38, "magnetic_order": "none"}, "notes_on_the_results": {"notes": ["The free electrons' plasma energy is 4.86 eV (5.1 across c and 4.3 along c). The plasmon is given for light polarised across c, where the crystal conducts best. That polarisation's ε₁ first rises through zero at 1.61 eV, but with an ε₂ of 26 that is too damped to count as a plasmon. The lowest zero that is sharp, or has little loss, is the plasmon at 21.44 eV.", "Up to 8 eV, the mean ε₂ of the transitions between bands has a local peak of 36 at 2.0 eV. For light polarised across c, the ε₂ of the transitions between bands is already over 1 at 0.3 eV, the lowest energy that is looked at, so no onset is given. A clear window, in which it stays under 1 just above the plasmon, is looked for only where the plasmon lies under 5 eV.", "At 633 nm, by axis, ε is 1.3 + 33i across c and −0.72 + 42i along c. Depending on the polarisation, it reflects 61% across c and 65% along c, a contrast of 4 points.", "The absorption of a small sphere of it in water has no strong, clear peak between 0.5 and 5 eV, but rises to 83 μm² per μm³ by 5 eV. The sphere's plasmon needs ε₁ near −3.5 and a small ε₂.", "From 1.42 eV to 1.61 eV, ε₁ is negative for one polarisation and positive for another, and that is the widest of several such stretches. But to count as hyperbolic it has to be larger in size than ε₂ in both, and no such range is 0.05 eV wide. Within that stretch it comes nearest at 1.48 eV, where ε is −2.8 + 26i across c and 2.8 + 27i along c."]}, "run_times": {"this_property": ["r²SCAN single point with independent-particle optics (12 atoms, 324 k-points, 162-point k-mesh for the optics, 206 bands, k·p interpolation between the k-points): 4.2 min on 4 vCPUs (Intel Xeon)."]}}